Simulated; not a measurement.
{"formula": "BN", "space_group": "P6_3/mmc", "property": "point defect", "of": {"defect": "interstitial Cu"}, "method": {"name": "r²SCAN+rVV10 supercell at one k-point, searched from several starting structures in PBEsol, corrected for its size, and set against HSE06's band edges", "program": "VASP 6.6.1, with our DFT code for the band edges and the permittivity, and pydefect 0.10.1 for the correction", "known_error": "This sort of defect wasn't checked systematically, but donors' levels deeper than 0.1 eV were 0.4 eV from measured ones on average, and anion vacancies' 0.6 eV; formation energies were 0.5 eV off for Schottky and Frenkel pairs, nearly all in halides, and a like calculation of neutral oxygen vacancies was 0.8 eV off."}, "notes": ["Charges from +3 to −3 were calculated, in a supercell of 80 atoms whose images lie 9.6 Å apart. There, at one mean-value k-point, away from Γ, VASP relaxed eight defect structures with PBEsol, and then, with r²SCAN+rVV10, the best at each charge that the defect held. A relaxation stops, often at its first step in the second functional, once it is predicted to gain under 4 meV more in the first or 8 meV in the second, and that gain is counted. One that runs out of steps may have up to 50 meV left. The size correction (after Kumagai and Oba) uses a static permittivity of 2.6 to 6.0 by axis.", "Each charge's spin was chosen in PBEsol, at a k-point that splits degenerate levels, so a higher one may be the true one. Only the nearest neighbours are listed, so longer bonds may be left out.", "The remaining notes are on the crystal's structure and ground state.", "The gap in r²SCAN+rVV10 is typically 20 to 30% too narrow, by our tests."], "caution": "Some of these results are doubtful; see the notes after them.", "values": {"stable_charges": null, "transition_levels": null, "formation_energy_with_fermi_level_at_valence_band_top_eV": null, "formation_energy_with_fermi_level_in_mid_gap_eV": null}, "structure": {"cell": {"a": 2.499, "c": 7.006}, "sites": [["B", "2c", "1/3", "2/3", 0.25], ["N", "2b", 0, 0, 0.25]], "relaxed_in": "r²SCAN+rVV10", "starting_structure": "a calculated one from the Materials Project"}, "ground_state": {"method": "r²SCAN+rVV10", "program": "our DFT code", "energy_above_hull_meV_per_atom": 14, "magnetic_order": "none"}, "notes_on_the_results": {"notes": ["The band edges are HSE06's, by our DFT code, 4.8 eV apart. Aligned by the mean electrostatic potential, HSE06's valence-band top lies 0.51 eV below r²SCAN+rVV10's, and its conduction-band bottom 0.26 eV above r²SCAN+rVV10's, whose gap is 3.99 eV with the supercell's settings. Unless it is said below, a deep level stays put while those edges move, so its depth changes by that edge's shift.", "The defect's levels aren't settled, since at a charge of +3, +2, −2 and −3 the whole cell rearranged. Started from the same rearrangement, the perfect supercell falls by 0.51 eV in PBEsol, so at the search's rough settings the crystal itself isn't stable.", "The study goes on without counting those runs of the defect, so none of the numbers below is settled. That leaves no calculated state at a charge of +3, +2, −2 and −3, though one there may be stable. It may lie far lower, so any formation energy below may be far too high, and any charge beyond those that were calculated is a guess. As the Fermi level rises through the gap, the defect's charge goes from +1 to 0, then −1. (+1/0) lies 3.28 eV above the valence-band top and 1.49 eV below the conduction-band bottom. (0/−1) lies 3.94 eV above the valence-band top and 0.83 eV below the conduction-band bottom.", "At a charge of +1, it has 4 B at 2.06 to 2.35 Å and 6 N at 2.29 to 2.44 Å. At a charge of 0, with one unpaired electron and 46% of the atoms' spin on one Cu, it has 4 B at 2.08 to 2.38 Å and 3 N at 2.34 to 2.41 Å. At a charge of −1, it has 4 B at 2.01 to 2.35 Å and 2 N at 2.42 to 2.45 Å.", "Formation energy, not settled: 3.40 eV with the Fermi level in mid-gap (1.02 eV at the valence-band top and 3.46 eV at the conduction-band bottom), under the conditions of growth that favour the defect most, with a chemical potential, counted from the element at 0 K, of 0.00 eV for Cu, in equilibrium with elemental Cu.", "At a charge of 0 the defect can capture a hole from the valence-band top, which frees 3.28 eV. Its luminescence isn't settled, since its levels aren't, so these numbers are only for information. The atoms then move, by 2.8 amu^½ Å in mass-weighted distance, and give 0.90 eV to phonons, so the emission peaks at 2.38 eV. Of that relaxation, 0.16 eV is the correction for the cell's size, mostly for the ions' polarisation beyond it. The motion and its forces are only those within the cell. By the forces that set off that motion, the phonons' mean energy is 87 meV, and so the Huang–Rhys factor is 10. That makes the band 0.66 eV wide at half its height in the cold, and 0.68 eV at 300 K. The two states' parabolas cross 1.6 eV up, which is the classical barrier to capture without light. Any error in HSE06's gap passes into these energies.", "At a charge of +3, +2, −2 and −3 at least one starting structure didn't settle, or rearranged the whole cell, and is left out. Where Cu has a partly filled d or f shell, its levels are less sure, since r²SCAN misplaces such a shell.", "These further numbers aren't settled. States at a charge of +3, +2, −2 and −3 aren't counted, since the whole cell rearranged. If they are counted, then by r²SCAN+rVV10's own states, at +3, +2, +1, 0, −1, −2 and −3, (+2/+1) lies 0.19 eV above the valence-band top, the uncounted state at a charge of +3 misses being stable by 2.51 eV, the uncounted state at a charge of −2 misses being stable by 0.39 eV and the uncounted state at a charge of −3 misses being stable by 2.24 eV. A carrier in a wide orbital is counted from its band edge there, and moves with it from r²SCAN to HSE06. The energy of so spread an electron depends on the cell. At its one k-point, the perfect crystal's lowest empty level lies 0.69 eV above the conduction-band bottom. The energy of so spread a hole depends on the cell. At its one k-point, the perfect crystal's highest filled level lies 0.17 eV below the valence-band top. A rearranged cell's energy may include the 0.51 eV that the perfect supercell gains too.", "The remaining notes are on the crystal's structure and ground state.", "The crystal lies 14 meV per atom above another structure of this formula, a measured one (COD 9008997) in space group P6_3/mmc too but with its atoms arranged differently."]}, "run_times": {"this_property": ["Our DFT code, r²SCAN single point, 2 runs (4 atoms): 4 s (324 k-points) and 4 s (1,350 k-points) on 4 vCPUs (AMD EPYC).", "Our DFT code, r²SCAN single point with band energies, 4 runs (4 atoms): from 4 s (324 k-points, bands at 154 k-points) to 4 s (576 k-points, bands at 4 k-points) on 4 vCPUs (AMD EPYC), summing to 16 s.", "Our DFT code, HSE06 single point with band energies (4 atoms, 192 k-points, bands at 3 k-points): 6 s on 16 vCPUs (AMD EPYC).", "Our DFT code, r²SCAN DFPT Γ-point phonons, permittivity and Born charges with their ground state (4 atoms, 324 k-points, 324-point k-mesh for the density and further k-points of its own for the field's response): 9 s on 4 vCPUs (AMD EPYC).", "pydefect, finite-size charge corrections, 14 runs: 2 to 3 s each on 4 vCPUs (AMD EPYC), summing to 30 s.", "Its runs, timed or not, include those on the perfect crystal, and any on an element, but not those behind its hull of competing phases."]}}